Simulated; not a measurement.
{"formula": "LaPt3Si2", "space_group": "C2/m", "property": "relaxed structure and formation energy", "method": {"name": "r²SCAN", "program": "our DFT code", "known_error": "On alloys and other crystals with few anions or none in our tests, it missed measured formation enthalpies by 0.05 eV per atom and volumes by 1.5% on average. Its competing phases and elements may have used any of our builds. Put on one zero, their energies agreed within 0.13 meV per atom in nine of ten, but about one magnetic run in fifty ended in another state."}, "notes": ["A learned potential took the relaxation's first steps, and DFT finished it. No distortion of lower symmetry was looked for, except any that an order of spins or orbitals brings, so the crystal may be unstable against one.", "The values with spin–orbit coupling rest on a further run, with no atom moved. All the others leave it out. In our tests on six compounds, our DFT code and VASP differed by 0.01 eV per atom on average in the coupling's effect on the formation energy.", "The hull is built from a list of measured and predicted phases of these elements, in the same method. Most of those were relaxed by a learned potential and then loosely by DFT, which in a few left the potential's cell as it was.", "In our tests the cohesive energies of 22 transition metals missed by 0.4 eV per atom on average, and a compound carries its elements' errors in proportion.", "The states at the Fermi level are averaged over about 0.1 eV.", "A label such as Pt1 counts that element's sites, in the structure's order.", "The formation energy is relative to double hcp La, fcc Pt and diamond Si.", "Our list of phases has no other structure of this formula, so none was compared."], "structure": {"cell": {"a": 15.065, "b": 4.113, "c": 7.631, "beta": 113.32}, "sites": [["La", "4i", 0.1577, 0, 0.0816], ["Pt", "4i", 0.0296, 0, 0.3403], ["Pt", "4i", 0.3213, 0, 0.5801], ["Pt", "4i", 0.3829, 0, 0.2724], ["Si", "4i", 0.1738, 0, 0.6356], ["Si", "4i", 0.4859, 0, 0.8318]], "relaxed_in": "r²SCAN", "before_relaxation": {"source": "a calculated one from the Alexandria database", "space_group": "C2/m", "cell": {"a": 15.222, "b": 4.131, "c": 7.623, "beta": 113.81}, "sites": [["La", "4i", 0.1573, 0, 0.0801], ["Pt", "4i", 0.032, 0, 0.3426], ["Pt", "4i", 0.3204, 0, 0.58], ["Pt", "4i", 0.3858, 0, 0.277], ["Si", "4i", 0.1768, 0, 0.6449], ["Si", "4i", 0.4852, 0, 0.8327]]}}, "values": {"formation_energy_eV_per_atom": -1.041, "energy_above_hull_meV_per_atom": 90, "cohesive_energy_eV_per_atom": 6.09, "band_gap_eV": 0.0, "states_at_fermi_level_per_eV_per_atom": 0.44, "unenhanced_sommerfeld_coefficient_mJ_per_K2_per_mol_of_atoms": 1.03, "density_g_per_cm3": 11.94, "volume_Å3_per_atom": 18.09, "magnetic_order": "none", "formation_energy_with_spin_orbit_eV_per_atom": -1.018, "band_gap_with_spin_orbit_eV": 0.0, "states_at_fermi_level_with_spin_orbit_per_eV_per_atom": 0.44, "dimensions_of_bonding": 3, "is_polar": false, "nearest_neighbours_Å": {"Pt–Si": 2.4, "La–Pt": 3.12}, "neighbours": {"La": "8 Pt at 3.12 to 3.62 Å, 7 Si at 3.24 to 3.51 Å and 4 La (2 at 4.03 and 2 at 4.11 Å) [1 more Si at 4.14 Å]", "Pt1": "3 Si (2 at 2.40 and 1 at 2.43 Å), 5 Pt (3 at 2.91 and 2 at 2.93 Å) and 2 La at 3.26 and 3.34 Å [1 more Si at 3.14 Å]", "Pt2": "4 Si (1 at 2.42, 1 at 2.46 and 2 at 2.65 Å), 5 Pt (1 at 2.85, 2 at 2.87 and 2 at 2.93 Å) and 2 La at 3.22 Å", "Pt3": "3 Si (1 at 2.41 and 2 at 2.43 Å), 3 Pt (1 at 2.85 and 2 at 2.91 Å) and 3 La (1 at 3.12 and 2 at 3.26 Å)", "Si1": "6 Pt (1 at 2.42, 3 at 2.43 and 2 at 2.65 Å) and 3 La (2 at 3.32 and 1 at 3.51 Å) [1 more Pt at 3.14 Å]", "Si2": "4 Pt (2 at 2.40, 1 at 2.41 and 1 at 2.46 Å), 1 Si at 2.43 Å and 4 La (2 at 3.24 and 2 at 3.26 Å)"}, "lowest_mixture_of_other_formulas": [{"formula": "LaPt2Si2", "space_group": "P4/nmm", "share_of_atoms": 0.53, "formation_energy_eV_per_atom": -1.189, "structure_is_from": "the Materials Project"}, {"formula": "La3Pt23Si11", "space_group": "Fm-3m", "share_of_atoms": 0.28, "formation_energy_eV_per_atom": -0.992, "structure_is_by_analogy": true}, {"formula": "LaPt3Si", "space_group": "P4mm", "share_of_atoms": 0.189, "formation_energy_eV_per_atom": -1.175, "structure_is_from": "the Materials Project"}], "energy_above_that_mixture_meV_per_atom": 90}, "notes_on_the_results": {"notes": ["No lower state came from starting with parallel spins."]}, "run_times": {"relaxation_and_ground_state": ["The learned potential PET-MAD, first guess at the structure, which DFT may not use (12 atoms): 13 s on 4 vCPUs (AMD EPYC).", "Our DFT code, r²SCAN single point, 2 runs (12 atoms): 15 s (48 k-points, spin-polarised) and 25 s (160 k-points, light settings) on 4 vCPUs.", "Our DFT code, r²SCAN single point, 3 runs (12 atoms): from 8 s (160 k-points, spin-polarised, light settings) to 13 s (432 k-points) on 16 vCPUs (AMD EPYC), summing to 31 s.", "Our DFT code, r²SCAN relaxation (12 atoms, 200 k-points, 7 steps): 13 s on 16 vCPUs (AMD EPYC).", "Our DFT code, r²SCAN single point with band energies (12 atoms, 200 k-points, bands at 282 k-points): 14 s on 16 vCPUs (AMD EPYC).", "Our DFT code, r²SCAN single point with density of states (12 atoms, 108 k-points, 864-point k-mesh for the density of states): 10 s on 16 vCPUs (AMD EPYC).", "Our DFT code, r²SCAN+SOC single point with density of states (12 atoms, 108 k-points, 864-point k-mesh for the density of states): 51 s on 16 vCPUs (AMD EPYC).", "Together these used 35 vCPU-minutes."]}}